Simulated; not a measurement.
{"formula": "Ca5Zn2In", "space_group": "I4/mcm", "property": "electric field gradients and quadrupole couplings", "method": {"name": "r²SCAN", "program": "dft", "known_error": "These runs use the DFT code's usual PAW data, as the ground state did."}, "notes": ["The gradients are for atoms at rest. Vzz is the tensor's principal value of largest size. A coupling is the size of eQVzz/h, for the isotope's tabulated quadrupole moment Q (Stone, IAEA, INDC(NDS)-0833, 2021). A site's number counts its element's sites in the structure's order.", "Spin–orbit coupling is left out, which can move the gradients at and beside In. In our tests it moved some heavy elements' by next to nothing, and Bi's in Bi₂Se₃ by over half.", "The gradients are those of the magnetic state, whose order, uneven filling of the orbitals or slight distortion can give a site a gradient or an asymmetry that the structure's symmetry forbids. Where it makes a site's atoms differ, the largest is given. An NQR line leaves out the hyperfine field of that order, which would split it."], "caution": "Some of these results are doubtful; see the notes after them.", "structure": {"cell": {"a": 7.972, "c": 15.302}, "sites": [["Ca", "4c", 0, 0, 0], ["Ca", "16l", 0.1759, 0.6759, 0.1444], ["Zn", "8h", 0.3902, 0.8902, 0], ["In", "4a", 0, 0, 0.25]], "relaxed_in": "r²SCAN", "starting_structure": "a calculated one from the Alexandria database"}, "values": {"sites": {"Ca1": {"Vzz_1e21_V_per_m2": 0.65, "asymmetry": 0.0, "isotope": "43Ca", "quadrupole_coupling_size_MHz": 0.638, "highest_NQR_line_MHz": 0.137}, "Ca2": {"Vzz_1e21_V_per_m2": 1.44, "asymmetry": 0.13, "isotope": "43Ca", "quadrupole_coupling_size_MHz": 1.42, "highest_NQR_line_MHz": 0.303}, "Zn": {"Vzz_1e21_V_per_m2": -1.88, "asymmetry": 0.54, "isotope": "67Zn", "quadrupole_coupling_size_MHz": 5.56, "highest_NQR_line_MHz": 1.58}, "In": {"Vzz_1e21_V_per_m2": 3.59, "asymmetry": 0.0, "Vzz_axis": "along c", "isotope": "115In", "quadrupole_coupling_size_MHz": 67.0, "highest_NQR_line_MHz": 11.2}}}, "ground_state": {"method": "r²SCAN", "program": "dft", "energy_above_hull_meV_per_atom": 0, "magnetic_order": "ferromagnetic"}, "notes_on_the_results": {"notes": ["At Ca1, Ca2 and Zn, a coarser mesh of k-points may change the gradient by up to a quarter, or by 0.04 × 10²¹ V/m² where it is small.", "The remaining notes are on the crystal's structure and ground state.", "DFT often gives a metal weak moments that the real one lacks, so this one's may not be real."]}, "run_times": {"this_property": ["r²SCAN single point with electric field gradients (16 atoms, 432 k-points, spin-polarised): 2.6 min on 16 vCPUs (Intel Xeon).", "r²SCAN single point with electric field gradients on a coarser k-mesh as a check (16 atoms, 200 k-points, spin-polarised): 4.2 min on 4 vCPUs (Intel Xeon).", "Together these used 58 vCPU-minutes."]}}